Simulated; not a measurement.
{"formula": "Ti2GaN", "space_group": "P6_3/mmc", "property": "relaxed structure and ground state", "method": {"name": "rev-vdW-DF2", "program": "VASP 6.6.1", "in_general": "The crystal is relaxed with density functional theory in VASP, a plane-wave PAW code, using rev-vdW-DF2, a nonlocal van der Waals functional, with spin. DFT starts from a learned potential's guess (PET-MAD or PET-OMat) where that lies near the starting structure, and from the starting structure too where the guess goes far. A few collinear magnetic orders are tried wherever a moment survives, and the relaxation keeps the starting symmetry unless such an order lowers it. All this is at 0 K, for perfectly ordered crystals, without zero-point energy, spin–orbit coupling or a Hubbard U. VASP gives the energies, forces and stresses, and our own optimiser moves the atoms and the cell, with the stress corrected for the finite cutoff."}, "values": {"volume_Å3_per_atom": 12.9, "density_g_per_cm3": 5.78, "formation_energy_eV_per_atom": -1.312, "band_gap_eV": 0.0, "magnetic_order": "none"}, "structure": {"cell": {"a": 2.999, "c": 13.242}, "sites": [["Ti", "4f", "1/3", "2/3", 0.5867], ["Ga", "2c", "1/3", "2/3", 0.25], ["N", "2a", 0, 0, 0]], "relaxed_in": "rev-vdW-DF2", "starting_structure": "a calculated one from the Materials Project", "before_relaxation": {"space_group": "P6_3/mmc", "cell": {"a": 3.001, "c": 13.27}, "sites": [["Ti", "4f", "1/3", "2/3", 0.5872], ["Ga", "2c", "1/3", "2/3", 0.25], ["N", "2a", 0, 0, 0]]}}, "notes_on_the_results": {"notes": ["Relaxed Ti₂GaN: space group P6_3/mmc, 8 atoms in the primitive cell, 12.90 Å³ per atom, 5.78 g/cm³", "Neighbours: Ti has 3 N at 2.08 Å, 3 Ga at 2.77 Å and 9 Ti (3 at 2.88 and 6 at 3.00 Å). Ga has 6 Ti at 2.77 Å and 6 Ga at 3.00 Å [anticuboctahedron]. N has 6 Ti at 2.08 Å [NTi₆ octahedron].", "Formation energy: −1.312 eV per atom, from ω-Ti (space group P6/mmm; rev-vdW-DF2 puts this form 11 meV per atom lower than hcp Ti), α-Ga (space group Cmce) and N₂ molecules.", "Magnetism: no moments. No lower state came from starting with parallel spins.", "Band gap (rev-vdW-DF2): none, so it is a metal. The density of states at the Fermi level, averaged over about 0.1 eV, is 0.41 per eV per atom."]}, "run_times": {"this_calculation": ["VASP, rev-vdW-DF2 single point, 4 runs (8 atoms): from 42 s (363 k-points, light settings) to 78 s (507 k-points) on 16 vCPUs, summing to 3.9 min.", "The learned potential PET-OMat, finite-difference Hessian to precondition DFT's relaxation, 2 runs (8 atoms): 10 to 12 s each on 4 vCPUs (Intel Xeon).", "VASP, rev-vdW-DF2 relaxation, 2 runs (8 atoms): 2.4 min (507 k-points, 3 steps) and 2.5 min (300 k-points, 4 steps) on 16 vCPUs.", "VASP, rev-vdW-DF2 single point with band energies (8 atoms, 507 k-points, bands at 108 k-points): 97 s on 16 vCPUs (AMD EPYC).", "Together these used 2.8 vCPU-hours."]}}